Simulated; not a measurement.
{"formula": "Zr3CoIr", "space_group": "C2/m", "property": "relaxed structure and formation energy", "method": {"name": "r²SCAN", "program": "dft", "known_error": "On magnetic metals in our tests, it missed measured formation enthalpies by 0.08 eV per atom and volumes by 2% on average. Its competing phases and elements may have used any of our builds. Put on one zero, their energies agreed within 0.13 meV per atom in nine of ten, but about one magnetic run in fifty ended in another state."}, "notes": ["A learned potential took the relaxation's first steps, and DFT finished it. No distortion of lower symmetry was looked for, except any that an order of spins or orbitals brings, so the crystal may be unstable against one.", "The values with spin–orbit coupling rest on a further run, with no atom moved and the spins started along c. All the others leave it out.", "The hull is built from a list of measured and predicted phases of these elements, in the same method. Most of those were relaxed by a learned potential and then loosely by DFT, which in a few left the potential's cell as it was.", "In our tests the cohesive energies of 22 transition metals missed by 0.4 eV per atom on average, and a compound carries its elements' errors in proportion.", "The states at the Fermi level are averaged over about 0.1 eV.", "A label such as Zr1 counts that element's sites, in the structure's order.", "The formation energy is relative to ω-Zr (lower in r²SCAN than its usual form), ferromagnetic fcc Co (lower in r²SCAN than its usual form) and fcc Ir.", "Our list of phases has no other structure of this formula, so none was compared.", "r²SCAN puts the magnetic metals Cr, Fe and Co too low in energy beside many of their compounds, so one that has been made can seem unstable, most of all where that element is among its competing phases. In our tests, the formation energies of CoSb, Co₂P, Zr₂Co, HfCo₂, FeGe, FeSi and Cr₃Si lay about 0.1 to 0.2 eV per atom above measured ones, but those of Pt's alloys with Cr or Fe (CrPt₃, FePt, FePt₃ and Fe₃Pt) lay about as far below."], "caution": "Some of these results are doubtful; see the notes after them.", "values": {"formation_energy_eV_per_atom": -0.439, "energy_above_hull_meV_per_atom": 147, "cohesive_energy_eV_per_atom": 6.22, "band_gap_eV": 0.0, "states_at_fermi_level_per_eV_per_atom": 0.86, "unenhanced_sommerfeld_coefficient_mJ_per_K2_per_mol_of_atoms": 2.03, "density_g_per_cm3": 9.26, "volume_Å3_per_atom": 18.83, "magnetic_order": "ferromagnetic", "kind_of_order_is_decided_in_this_method": false, "net_moment_μB_per_formula_unit": 0.26, "formation_energy_with_spin_orbit_eV_per_atom": -0.441, "band_gap_with_spin_orbit_eV": 0.0, "states_at_fermi_level_with_spin_orbit_per_eV_per_atom": 0.88, "dimensions_of_bonding": 3, "is_polar": false, "nearest_neighbours_Å": {"Co–Co": 2.19, "Zr–Co": 2.46, "Zr–Ir": 2.67}, "neighbours": {"Zr1": "2 Co at 2.46 Å, 2 Ir at 2.67 Å and 9 Zr at 3.07 to 3.44 Å", "Zr2": "2 Co at 2.85 Å, 4 Ir (2 at 2.89 and 2 at 2.91 Å) and 10 Zr at 3.29 to 3.79 Å", "Zr3": "2 Ir at 2.82 Å, 4 Co (2 at 2.84 and 2 at 3.13 Å) and 10 Zr at 3.07 to 3.79 Å", "Co": "1 Co at 2.19 Å and 8 Zr (2 at 2.46 and 6 at 2.84 to 3.13 Å)", "Ir": "8 Zr at 2.67 to 2.91 Å and 2 Ir at 2.76 and 2.95 Å"}, "shortest_distances_of_other_pairs_Å": {"Co–Ir": 3.95}, "lowest_mixture_of_other_formulas": [{"formula": "Zr2Ir", "space_group": "Pnma", "share_of_atoms": 0.6, "formation_energy_eV_per_atom": -0.765, "structure_is_from": "Alexandria"}, {"formula": "ZrCo", "space_group": "Pm-3m", "share_of_atoms": 0.4, "formation_energy_eV_per_atom": -0.318, "structure_is_from": "the Materials Project"}], "energy_above_that_mixture_meV_per_atom": 147}, "structure": {"cell": {"a": 9.264, "b": 5.715, "c": 7.887, "beta": 115.58}, "sites": [["Zr", "4i", -0.0012, 0, 0.2175], ["Zr", "4i", 0.2971, 0, 0.6414], ["Zr", "4i", 0.3088, 0, 0.1664], ["Co", "4g", 0, 0.3088, 0], ["Ir", "4h", 0, 0.2583, 0.5]], "relaxed_in": "r²SCAN", "before_relaxation": {"source": "a calculated one from the Alexandria database", "space_group": "C2/m", "cell": {"a": 9.261, "b": 5.734, "c": 7.962, "beta": 115.66}, "sites": [["Zr", "4i", 0.0004, 0, 0.22], ["Zr", "4i", 0.2965, 0, 0.6441], ["Zr", "4i", 0.3076, 0, 0.1607], ["Co", "4g", 0, 0.3068, 0], ["Ir", "4h", 0, 0.2609, 0.5]]}}, "notes_on_the_results": {"notes": ["Another state ties with parallel spins, which are shown by convention.", "The magnetic order is undecided, since the lowest states are too close to rank with confidence. DFT often gives a metal weak moments that the real one lacks, so this one's may not be real."]}, "run_times": {"relaxation_and_ground_state": ["The learned potential PET-OMat, first guess at the structure, which DFT may not use (10 atoms): 9 s on 4 vCPUs (AMD EPYC).", "r²SCAN single point, 2 runs (10 atoms): 26 s (60 k-points, spin-polarised) and 27 s (245 k-points, light settings) on 4 vCPUs (Intel Xeon).", "r²SCAN single point, 12 runs (spin-polarised): from 19 s (10 atoms, 245 k-points, light settings) to 5.1 min (40 atoms, 84 k-points, light settings) on 16 vCPUs (Intel Xeon), summing to 12 min.", "r²SCAN relaxation (10 atoms, 240 k-points, spin-polarised, 7 steps): 61 s on 16 vCPUs (Intel Xeon).", "r²SCAN single point, 6 runs (spin-polarised, light settings): from 79 s (20 atoms, 162 k-points) to 2.7 min (20 atoms, 150 k-points) on 16 vCPUs (Intel Xeon), summing to 12 min.", "r²SCAN single point with band energies (10 atoms, 486 k-points, bands at 320 k-points, spin-polarised): 44 s on 16 vCPUs (Intel Xeon).", "r²SCAN single point with density of states (10 atoms, 100 k-points, 800-point k-mesh for the density of states, spin-polarised): 31 s on 16 vCPUs (Intel Xeon).", "r²SCAN+SOC single point with density of states (10 atoms, 100 k-points, 800-point k-mesh for the density of states): 2.6 min on 16 vCPUs (Intel Xeon).", "Together these used 7.8 vCPU-hours."]}}